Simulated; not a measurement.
{"formula": "YSe2S", "space_group": "Cmcm", "property": "relaxed structure and formation energy", "method": {"name": "r²SCAN+rVV10", "program": "dft", "known_error": "On layered crystals in our tests, it missed measured formation enthalpies by 0.08 eV per atom and volumes by 1.9% on average. Its competing phases and elements may have used any of our builds. Put on one zero, their energies agreed within 0.13 meV per atom in nine of ten, but about one magnetic run in fifty ended in another state."}, "notes": ["A learned potential took the relaxation's first steps, and DFT finished it. No distortion of lower symmetry was looked for, except any that an order of spins or orbitals brings, so the crystal may be unstable against one.", "The hull is built from a list of measured and predicted phases of these elements, in the same method. Most of those were relaxed by a learned potential and then loosely by DFT, which in a few left the potential's cell as it was.", "In our tests the cohesive energies of 22 transition metals missed by 0.4 eV per atom on average, and a compound carries its elements' errors in proportion.", "The states at the Fermi level are averaged over about 0.1 eV.", "A label such as Se1 counts that element's sites, in the structure's order.", "The formation energy is relative to hcp Y (ferromagnetic in r²SCAN+rVV10, unlike the real metal; the moments lower that metal by about 40 meV per Y atom), trigonal Se and orthorhombic S₈.", "Our list of phases has no other structure of this formula, so none was compared."], "structure": {"cell": {"a": 3.833, "b": 23.759, "c": 3.844}, "sites": [["Y", "4c", 0, 0.1757, 0.25], ["Se", "4c", 0, 0.5742, 0.25], ["Se", "4c", 0, 0.9258, 0.25], ["S", "4c", 0, 0.2946, 0.25]], "relaxed_in": "r²SCAN+rVV10", "before_relaxation": {"source": "a calculated one from the Alexandria database", "space_group": "Cmcm", "cell": {"a": 3.876, "b": 25.593, "c": 3.863}, "sites": [["Y", "4c", 0, 0.1809, 0.25], ["Se", "4c", 0, 0.5859, 0.25], ["Se", "4c", 0, 0.9142, 0.25], ["S", "4c", 0, 0.2917, 0.25]]}}, "values": {"formation_energy_eV_per_atom": -1.483, "energy_above_hull_meV_per_atom": 0, "cohesive_energy_eV_per_atom": 4.69, "band_gap_eV": 0.0, "states_at_fermi_level_per_eV_per_atom": 0.15, "unenhanced_sommerfeld_coefficient_mJ_per_K2_per_mol_of_atoms": 0.34, "density_g_per_cm3": 5.29, "volume_Å3_per_atom": 21.88, "magnetic_order": "none", "dimensions_of_bonding": 2, "is_polar": false, "nearest_neighbours_Å": {"Se–Se": 2.71, "Y–S": 2.8}, "neighbours": {"Y": "5 S (4 at 2.80 and 1 at 2.82 Å) and 4 Se at 3.08 Å", "Se1": "4 Se at 2.71 Å and 2 Y at 3.08 Å", "Se2": "4 Se at 2.71 Å and 2 Y at 3.08 Å", "S": "5 Y (4 at 2.80 and 1 at 2.82 Å)"}, "shortest_distances_of_other_pairs_Å": {"Y–Y": 3.83}, "lowest_mixture_of_other_formulas": [{"formula": "Y2S3", "space_group": "Pnma", "share_of_atoms": 0.417, "formation_energy_eV_per_atom": -2.427, "structure_is_from": "the Materials Project"}, {"formula": "Se", "share_of_atoms": 0.344}, {"formula": "Y8Se15", "space_group": "Amm2", "share_of_atoms": 0.24, "formation_energy_eV_per_atom": -1.936, "structure_is_by_analogy": true}], "energy_above_that_mixture_meV_per_atom": -7}, "notes_on_the_results": {"notes": ["Through its 4 Se and 5 S, Y shares faces with 4 Y, edges with 4 Y, and corners with 4 Y.", "The strongest bonds, judged by their lengths, form layers, and the shortest contact between those is Se–Se at 4.01 Å.", "The Y₂S₃ in the mixture lies 10 meV per atom below a measured form, which is in space group P2_1/m (COD 4030479).", "No lower state came from starting with parallel spins."]}, "run_times": {"relaxation_and_ground_state": ["The learned potential PET-MAD, first guess at the structure, which DFT may not use (8 atoms): 8 s on 4 vCPUs (AMD EPYC).", "r²SCAN+rVV10 single point, 4 runs (8 atoms): from 8 s (243 k-points, light settings) to 25 s (60 k-points, spin-polarised) on 4 vCPUs, summing to 56 s.", "r²SCAN+rVV10 relaxation, 3 runs (8 atoms): from 33 s (200 k-points, 7 steps) to 69 s (640 k-points, 6 steps) on 4 vCPUs, summing to 2.4 min.", "r²SCAN+rVV10 single point with band energies (8 atoms, 240 k-points, bands at 280 k-points): 14 s on 16 vCPUs (AMD EPYC).", "Together these used 17 vCPU-minutes."]}}